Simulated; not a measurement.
{"formula": "Sc4Mn2Zn3C3", "space_group": "C2/c", "property": "electric field gradients and quadrupole couplings", "method": {"name": "r²SCAN", "program": "dft", "known_error": "In our tests on 74 crystals, none a known magnet or with a U, 83 quadrupole couplings lay typically 10% from the measured ones, but small ones can be far off, and in four salts with nearly degenerate d orbitals Fe's Mössbauer splittings were mostly 1.6 to 3 times too large."}, "notes": ["The gradients are for atoms at rest. Vzz is the tensor's principal value of largest size. A coupling is the size of eQVzz/h, for the isotope's tabulated quadrupole moment Q (Stone, IAEA, INDC(NDS)-0833, 2021). A site's number counts its element's sites in the structure's order.", "The gradients are those of the magnetic state, whose order, uneven filling of the orbitals or slight distortion can give a site a gradient or an asymmetry that the structure's symmetry forbids. Where it makes a site's atoms differ, the largest is given. An NQR line leaves out the hyperfine field of that order, which would split it.", "The remaining notes are on the crystal's structure and ground state.", "r²SCAN can give a metal moments that are too large, or that the real one lacks, and can choose the wrong order."], "caution": "Some of these results are doubtful; see the notes after them.", "structure": {"cell": {"a": 9.545, "b": 5.532, "c": 13.7, "beta": 103.7}, "sites": [["Sc", "8f", 0.1164, 0.0757, 0.096], ["Sc", "8f", 0.2136, 0.0868, 0.404], ["Mn", "8f", 0.0642, 0.4125, 0.9318], ["Zn", "4e", 0, 0.8406, 0.25], ["Zn", "8f", 0.1293, 0.4529, 0.248], ["C", "4c", 0.25, 0.25, 0], ["C", "8f", 0.0796, 0.2612, 0.4999]], "relaxed_in": "r²SCAN", "starting_structure": "a calculated one from the Open Quantum Materials Database"}, "values": {"sites": {"Sc1": {"Vzz_1e21_V_per_m2": 0.86, "asymmetry": 0.27, "Vzz_axis": "at 78° to its shortest bond (to C)", "isotope": "45Sc", "quadrupole_coupling_size_MHz": 4.56, "highest_NQR_line_MHz": 0.97}, "Sc2": {"Vzz_1e21_V_per_m2": 0.79, "asymmetry": 0.39, "Vzz_axis": "at 19° to its shortest bond (to C)", "isotope": "45Sc", "quadrupole_coupling_size_MHz": 4.2, "highest_NQR_line_MHz": 0.886}, "Mn": {"Vzz_1e21_V_per_m2": 2.01, "asymmetry": 0.82, "isotope": "55Mn", "quadrupole_coupling_size_MHz": 16.0, "highest_NQR_line_MHz": 4.37}, "Zn1": {"Vzz_1e21_V_per_m2": 6.35, "asymmetry": 0.35, "isotope": "67Zn", "quadrupole_coupling_size_MHz": 18.7, "highest_NQR_line_MHz": 5.49}, "Zn2": {"Vzz_1e21_V_per_m2": 6.1, "asymmetry": 0.3, "isotope": "67Zn", "quadrupole_coupling_size_MHz": 18.0, "highest_NQR_line_MHz": 5.31}, "C1": {"Vzz_1e21_V_per_m2": 0.75, "asymmetry": 0.22}, "C2": {"Vzz_1e21_V_per_m2": 0.81, "asymmetry": 0.24}}}, "ground_state": {"method": "r²SCAN", "program": "dft", "energy_above_hull_meV_per_atom": 70, "magnetic_order": "antiferromagnetic"}, "notes_on_the_results": {"notes": ["At Mn, Zn1, Zn2, C1 and C2, a coarser mesh of k-points may change the gradient by up to a quarter, or by 0.04 × 10²¹ V/m² where it is small.", "Where the asymmetry is near 1, Vzz's sign and axis say little."]}, "run_times": {"this_property": ["r²SCAN single point with electric field gradients, 2 runs (24 atoms, spin-polarised): 92 s (300 k-points) and 2.9 min (576 k-points) on 16 vCPUs (AMD EPYC)."]}}